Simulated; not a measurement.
{"formula": "Cs3NaOs2O8", "space_group": "P-3m1", "property": "a calculation that gave no result", "of": {"calculation": "magnetocrystalline anisotropy", "settings": {"functional": "r2SCAN", "self-consistent": false}}, "method": {"name": "magnetocrystalline anisotropy, for the crystal as relaxed in r²SCAN", "program": "dft"}, "notes": ["The remaining notes are on the crystal's structure and ground state.", "With spin–orbit coupling a gap in r²SCAN is usually too narrow, so it needn't be nearer the real one than the gap without.", "The magnetic orders were compared without spin–orbit coupling, which is strong on Os, and can change which is lowest.", "r²SCAN can choose the wrong magnetic order, or give one to a crystal that really has none."], "caution": "The crystal's structure or ground state is in some doubt; see the notes after the results.", "structure": {"cell": {"a": 6.291, "c": 8.303}, "sites": [["Cs", "1a", 0, 0, 0], ["Cs", "2d", "1/3", "2/3", 0.3386], ["Na", "1b", 0, 0, 0.5], ["Os", "2d", "1/3", "2/3", 0.7731], ["O", "2d", "1/3", "2/3", 0.9858], ["O", "6i", 0.1807, 0.8193, 0.6883]], "relaxed_in": "r²SCAN", "starting_structure": "a calculated one, made by putting other elements into a structure from the Materials Project or the Crystallography Open Database and relaxing it with the learned potential PET-OMat"}, "ground_state": {"method": "r²SCAN", "program": "dft", "energy_above_hull_meV_per_atom": 38, "magnetic_order": "antiferromagnetic"}, "notes_on_the_results": {"notes": ["The anisotropy is not settled, since second variation couldn't be solved, and self-consistent runs alone aren't made for an order of so low a symmetry. The finest k-mesh has 18 points, with a smearing of 0.05 eV.", "The remaining notes are on the crystal's structure and ground state.", "Without a U, the gap in r²SCAN of a compound with moments on an open d shell can be several times too narrow."]}, "run_times": {"this_calculation": ["r²SCAN single point with force-theorem magnetic anisotropy, stopped by an error (28 atoms, 18 k-points, spin-polarised): 99 s on 16 vCPUs (Intel Xeon).", "r²SCAN single point (28 atoms, 18 k-points, spin-polarised): 8 s on 16 vCPUs (AMD EPYC).", "pymatgen, Ewald sums of magnetic dipoles: 1 s on 4 vCPUs (Intel Xeon).", "Together these used 29 vCPU-minutes."]}}